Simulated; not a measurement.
{"formula": "VNi12Cu3", "space_group": "P4/mmm", "property": "magnetic ground state among collinear orders", "method": {"name": "r²SCAN", "program": "dft", "known_error": "On metals of V to Ni other than oxides and halides in our tests, it told rightly whether a magnet has a net moment or is an antiferromagnet in 82 of 96, made strong magnets' net moments 14% too large on average, and gave moments to 13 of 22 that have no magnetic order. Its competing phases and elements may have used any of our builds. Put on one zero, their energies agreed within 0.13 meV per atom in nine of ten, but about one magnetic run in fifty ended in another state."}, "notes": ["The moments are spins alone, and a site's is that within a sphere whose radius is about 0.4 of its atom's shortest bond.", "A label such as Ni1 counts that element's sites, in the structure's order.", "Moments that are too large can reverse the polarisation's sign, as they do in iron.", "In our tests r²SCAN made most magnetic metals' net moments too large, a few by over half. A weak moment can be several times too large, and even a large one may not be real."], "caution": "Some of these results are doubtful; see the notes after them.", "structure": {"cell": {"a": 3.503, "c": 13.991}, "sites": [["V", "1a", 0, 0, 0], ["Ni", "1c", 0.5, 0.5, 0], ["Ni", "1d", 0.5, 0.5, 0.5], ["Ni", "2h", 0.5, 0.5, 0.2501], ["Ni", "4i", 0, 0.5, 0.1238], ["Ni", "4i", 0, 0.5, 0.3751], ["Cu", "1b", 0, 0, 0.5], ["Cu", "2g", 0, 0, 0.251]], "relaxed_in": "r²SCAN", "starting_structure": "a calculated one from the Alexandria database"}, "values": {"magnetic_order": "ferromagnetic", "kind_of_order_is_decided_in_this_method": false, "net_moment_μB_per_formula_unit": 4.96, "magnetisation_T": 0.34, "site_moments_μB": {"V": -0.21, "Ni1": 0.06, "Ni2": 0.59, "Ni3": 0.63, "Ni4": 0.28, "Ni5": 0.65, "Cu1": 0.04}, "spin_polarisation_at_fermi_level_percent": -41, "list_of_orders": [{"order": "parallel spins", "energy_meV_per_magnetic_atom": 0}, {"order": "spins opposed in none of the Ni2–Ni5 pairs at 2.47 Å, all of the Ni4–Ni4 pairs at 3.46 Å and 1/6 of the Ni3–Ni3 pairs at 7.00 Å", "energy_meV_per_magnetic_atom": 0.6}, {"order": "spins opposed in half of the Ni2–Ni5 pairs at 2.47 Å, all of the Ni4–Ni4 pairs at 3.46 Å and 1/3 of the Ni3–Ni3 pairs at 7.00 Å", "energy_meV_per_magnetic_atom": 20}]}, "ground_state": {"method": "r²SCAN", "program": "dft", "energy_above_hull_meV_per_atom": 37}, "notes_on_the_results": {"notes": ["By their coarse meshes of k-points, the list's energies can be several meV off.", "The polarisation is averaged over about 0.1 eV, and is negative since it favours the minority spin.", "The magnetic order is undecided, since the lowest states are too close to rank with confidence. One of them has opposed spins and no net moment, and the values are for another.", "This is the lowest state found from 36 collinear starts. The list's distances and energies, per magnetic atom, are from rougher runs with fewer k-points, on the structure relaxed from parallel spins. With the full k-points, and relaxed only where that promised a gain, the best other state lies 1.4 meV per magnetic atom higher. The list leaves out further states, from +56 up. The atoms that count as magnetic here are 7/12 of the Ni."]}}